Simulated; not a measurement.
{"formula": "CaPdZn11", "space_group": "C2/m", "property": "orbital make-up of the electronic states", "method": {"name": "r²SCAN, with Löwdin's projections of the states", "program": "our DFT code", "known_error": "In our tests on 61 crystals, our DFT code and VASP agreed within 0.05 eV on a centre and 1 point on a share nine times in ten, but another choice of orbitals often changes a share by 10 to 60% of itself, and typically moves a centre by 0.1 eV, or by 0.3 for an early metal's d and 0.7 for a metal's p."}, "notes": ["Our DFT code projects the states on free atoms' orbitals, made orthogonal by Löwdin's method, and our own script averages over energy, so counts and shares are approximate.", "A shell's centre is the mean energy of the middle 80% of its filled states, over all its element's atoms, and its marks are the means around their 10% and 90% points. Its count includes its share of the bonds, so a formally empty shell has one too.", "In our tests against measurement (in arXiv:1505.05245 and arXiv:2007.11150), r²SCAN put the d states of Zn and Cd 1.6 to 3.2 eV too high.", "Energies are from the Fermi level, and states are counted down to −12 eV, or −17 for Zn 3d. A shell may have gaps between its marks, so its centre is a mean and needn't be a level. Weight in a distant band can pull a mark far out, and the centre too.", "Densities of states are of both spins, and are converged to about 5%, except beside narrow peaks and in dips. Those at the Fermi level are averaged over about 0.1 eV, so beside a steep edge they take in its tail.", "The empty d shell of Ca is projected on for the shares, and not for the counts.", "The d shell of Ca is wide enough to take in part of the neighbours' states, so its weight at the Fermi level can be too high."], "caution": "Some of these results are doubtful; see the notes after them.", "structure": {"cell": {"a": 5.12, "b": 12.63, "c": 6.686, "beta": 111.64}, "sites": [["Ca", "2a", 0, 0, 0], ["Pd", "2c", 0, 0, 0.5], ["Zn", "2d", 0, 0.5, 0.5], ["Zn", "4e", 0.25, 0.25, 0], ["Zn", "8j", 0.1079, 0.3884, 0.2197], ["Zn", "8j", 0.1666, 0.176, 0.356]], "relaxed_in": "r²SCAN", "starting_structure": "a calculated one from the Alexandria database"}, "values": {"filled_shells": {"Pd 4d": {"electrons_per_atom": 9.6, "centre_eV": -3.61, "lower_mark_eV": -5.6, "upper_mark_eV": -2.2}, "Zn 3d": {"electrons_per_atom": 10.0, "centre_eV": -7.67, "lower_mark_eV": -8.4, "upper_mark_eV": -7.1}}, "states_at_the_fermi_level_per_eV_per_atom": 0.32, "mean_states_per_eV_per_atom_in_ranges_from_the_fermi_level": {"−1.5 to 0 eV": 0.33, "−0.3 to 0 eV": 0.37, "0 to 0.3 eV": 0.32, "0 to 1.5 eV": 0.25}, "shares_at_the_fermi_level_percent": {"Ca 3d": 20, "Pd 4d": 4, "Zn 3d": 2, "the rest": 74}, "states_at_the_fermi_level_per_eV_per_atom_of_its_element": {"Ca 3d": 0.83, "Pd 4d": 0.18, "Zn 3d": 0.008}}, "ground_state": {"method": "r²SCAN", "program": "our DFT code", "energy_above_hull_meV_per_atom": 38, "magnetic_order": "none"}, "notes_on_the_results": {"notes": ["Within 1.5 eV of the Fermi level the density of states, per eV and atom and averaged over about 0.1 eV, is highest (0.38) at −0.20 eV. Within 1.5 eV of the Fermi level it is lowest (0.20) at the upper end of that range.", "The rest of the states lies in shells that aren't named, such as most elements' outer s, or in no orbital, as between the atoms. At the Fermi level it is so large that the named shells are a poor description. Most metals' empty p shells aren't projected on, so their neighbours' counts and shares take in part of that weight."]}, "run_times": {"this_property": ["Our DFT code, r²SCAN single point with density of states, 2 runs (13 atoms, 384 k-points, 2,475-point k-mesh for the density of states): 69 to 75 s each on 16 vCPUs (AMD EPYC).", "Of these, the runs added for the analysis of the shells (methods run: r²SCAN) used 18 vCPU-minutes.", "Of these, the runs added for the analysis of the Fermi level (methods run: r²SCAN) used 20 vCPU-minutes.", "A calculation may also rest on runs that weren't added for it."]}}